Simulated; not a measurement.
{"formula": "Rb2(AsF6)Br", "space_group": "C2/m", "property": "effective masses", "method": {"name": "r²SCAN without spin–orbit coupling or phonons, as the bare bands' conductivity masses, averaged over each edge's carriers at 300 K", "program": "The DFT code and BoltzTraP2 26.3.1", "known_error": "We have no test on bands as narrow as its holes', whose masses depend strongly on the functional, and whose real carriers often hop as small polarons, while in our tests the electrons' masses of 12 semiconductors were 8% off HSE06's."}, "notes": ["A carrier's mass is the harmonic mean over directions.", "The distance to the next band is the least at one k-point, among the states within 0.1 eV of the edge.", "A density-of-states mass gives the effective density of states at 300 K, and can lie under the conductivity mass where a band isn't parabolic.", "Values are capped at 50 mₑ. A heavier mass is only rough, and the interpolation's noise can make it far too light.", "Coordinates of k are in the reciprocal axes of the conventional cell.", "The remaining notes are on the crystal's structure and ground state.", "The gap of a halide in r²SCAN is typically 25 to 35% too narrow, by our tests."], "values": {"electron_mass_mₑ": 0.98, "electron_masses_by_direction_mₑ": {"along b": 0.88, "at 11° from the normal to the bc plane": 0.96, "at 11° from c": 1.1}, "electron_density_of_states_mass_mₑ": 0.93, "effective_density_of_conduction_states_at_300_K_per_cm3": 2.3e+19, "conduction_bottom_at": "Γ", "distance_to_the_next_conduction_band_eV": 2.32, "hole_mass_mₑ": 38, "hole_masses_by_direction_mₑ": {"along a": 23, "along b": 32, "normal to the ab plane": "over 50"}, "hole_density_of_states_mass_mₑ": 29, "effective_density_of_valence_states_at_300_K_per_cm3": 4e+21, "valence_top_at": "near k = (1, 0.34, −0.5)", "distance_to_the_next_valence_band_eV": 0.04}, "structure": {"cell": {"a": 9.827, "b": 5.293, "c": 8.491, "beta": 109.56}, "sites": [["Rb", "4i", 0.2359, 0, 0.7134], ["As", "2a", 0, 0, 0], ["Br", "2d", 0, 0.5, 0.5], ["F", "4i", 0.1221, 0, 0.2046], ["F", "8j", 0.1005, 0.2321, 0.9454]], "relaxed_in": "r²SCAN", "starting_structure": "a calculated one from the Alexandria database"}, "ground_state": {"method": "r²SCAN", "program": "dft", "energy_above_hull_meV_per_atom": 24, "magnetic_order": "none"}, "notes_on_the_results": {"notes": ["Holes, whose edge lies at a point near k = (1, 0.34, −0.5): 22.6 mₑ along a, 32.4 along b and 290 normal to the ab plane, with a harmonic mean of 38.1. Their density-of-states mass, with all bands and valleys, is 29.4 mₑ. At the edge's own wavevector, the next band lies 0.27 eV lower. Among the states within 0.1 eV of the edge, that vertical distance falls to about 0.04 eV."]}, "run_times": {"this_property": ["r²SCAN single point with band energies, 3 runs (10 atoms, 64 k-points): from 10 s (bands at 87 k-points) to 12 s (bands at 78 k-points) on 4 vCPUs, summing to 32 s.", "r²SCAN single point with band energies, 3 runs (10 atoms, 64 k-points): from 7 s (bands at 134 k-points) to 14 s (bands at 320 k-points) on 16 vCPUs, summing to 28 s.", "BoltzTraP2, band interpolation and Boltzmann transport (10 atoms, 4 bands, 259 irreducible k-points): 5 s on 4 vCPUs (AMD EPYC).", "Together these used 9.9 vCPU-minutes."]}}